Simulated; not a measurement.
{"property": "XPS core-level shifts at a defect", "host": "zinc-blende GaP", "formula": "GaP", "space_group": "F-43m", "defect": "P on a site of Ga", "symbol": "P_Ga(+2)", "charge": 2, "series": ["Core-level shifts of the host's atoms around native defects in zinc-blende GaP"], "method": "Every value is calculated by DFT, and not measured, in the plane-wave PAW program VASP 6.6.1. The cell has 216 sites, on a lattice from r²SCAN in our DFT code, with one mean-value k-point, a cutoff of 410 eV, a finer grid for the density than usual and the PAW files Ga_GW and P_GW. The Ga that gets a hole has Ga_d_GW instead, whose d shell is in the valence, both with the hole and without, but not in the relaxation or the table of atoms. The start is the lowest state of this charge in an earlier search of many sites, shapes and spins, in r²SCAN and HSE06. Its relaxation is in the meta-GGA r²SCAN, as a closed shell. That state's bonds, charges and core levels are used to choose at most three atoms, within 5.5 Å of the defect. On that structure, r²SCAN, the screened hybrid HSE06 and the GGA PBEsol give each one's binding energy as the difference of two total energies (ΔSCF), without and with a whole core hole. Its electron leaves the cell, the valence electrons relax, and the atoms and the other core electrons are held. The hole has no spin, and there is no spin–orbit coupling. Such an energy holds a constant of the PAW file, so only its shift is given, from a reference in the same supercell. Our own code aligns each cell with the perfect one by its far atoms' core levels, and takes out the potential of a charged defect's images, as Kumagai and Oba's point charges (Phys. Rev. B 89, 195205) in the crystal's calculated static permittivity. Bader charges are from critic2, with the smooth valence density summed in the whole density's basins, so they can differ from all-electron ones. The warm-ups start from neutral atoms' density, which in a charged cell draws a harmless warning from VASP's mixer (BRMIX).", "definitions": "A positive shift is to a higher binding energy. It's that between two peaks of one sample, with one Fermi level, in the limit of few defects. A defect that moves the Fermi level also moves all the peaks together, which isn't counted. A charged defect's own potential is counted, with no screening by free carriers or by a nearby defect of the other sign. The initial-state part is from the Kohn–Sham core level in the ground state, and the screening part is the rest, which is negative where the electrons screen the hole better than at the reference. The final state is the one that an SCF with a closed shell reached, and there are no satellites, widths or intensities. Few atoms lie beside a dilute defect, so a shift doesn't show that its peak could be seen. A small v is a vacancy.", "lab_check": "This method missed its lab check, whose mark was a mean miss of 25%. On 36 shifts of a host's atom with one or two known bonds changed, r²SCAN's mean miss was 0.63 eV, or 56% of the measured shifts' mean size (59% in HSE06 and 52% in PBEsol). Of the 34 that were measured at 0.3 eV or more, it gave 33 the right sign and 1 almost no shift, but it gave the smaller shift of Si–H in silicon the wrong sign. All are lines of O, C, Si, Ge or As, so no metal's line was checked, and none was measured at a lone defect in a bulk crystal. They are of the same bond at a surface, at an interface or in a film, where its strain, screening and charge differ. Our shift was too large in 13 of the 14 where our defect was charged (mostly O–H), and too small in 15 of the 22 where it was neutral. On 6 shifts between two forms of a guest, mostly in heavily doped or implanted samples, r²SCAN's mean miss was 2.55 eV (89%), with every sign right. Most of that miss is from two shifts in SiO₂ between forms of opposite charge, which it made about 2.5 times too large.", "known_error": "In our tests in r²SCAN, a cell about twice as large moved 35 shifts at 16 charged defects by a mean 0.02 eV (1.5% of their mean size) and at most 0.08, and 12 shifts at 6 neutral ones by a mean 0.04 eV (6%) and at most 0.15, at a deep defect in silicon. A cutoff of 600 eV with harder PAW files for the light elements moved 20 shifts by a mean 0.01 eV (0.7%). Like atoms' core levels in the perfect cells differ by up to 0.04 eV, and mostly by under 0.01, so a shift of under 0.1 eV means little. Searching 47 defects again, with three times the random moves, found a state that was over 0.1 eV lower at 5 of their 154 stable charges (3%), all in oxides.", "notes": ["With one k-point, atoms that should be alike beside a deep defect in silicon can differ in their places and shifts, and the most shifted of them is the one given. This host has shown the same error.", "In our tests on a few gas molecules, the frozen core of this PAW file for P made P 2p shifts about 8% larger than all-electron ΔSCF's in PySCF."], "lines": [{"line": "P 2p", "atom": "P1", "which": "part of the defect itself, on no site of P's own or sharing one", "neighbours_in_r²SCAN": "4 P at 2.24 Å", "Bader_charge_in_r²SCAN_e": 0.03, "against": "the line of P in the perfect crystal", "note": "With the hole the far atoms feel only part of the charge that they do of a hole in the perfect crystal (75% in r²SCAN and 72% in PBEsol). So some charge may have fallen towards that hole, or another final state may lie close by, and this shift is less sure.", "shift_eV": {"r²SCAN": 3.59, "HSE06": 3.69, "PBEsol": 3.25}, "agreement_between_methods": "The three methods agree on the sign. They span 0.44 eV, or 13% of their mean size.", "parts_in_r²SCAN_eV": {"initial_state": 3.63, "screening": -0.04}, "alignment_and_images_included_in_r²SCAN_eV": 0.42, "reference_sites_in_r²SCAN": [{"neighbours": "4 Ga at 2.36 Å", "Bader_charge_e": -0.8}]}, {"line": "Ga 2p", "atom": "Ga10", "which": "of the Ga at and around the defect, the one with the largest initial-state shift, which is on or near a site of its own, 3.9 Å from the nearest part of the defect", "neighbours_in_r²SCAN": "4 P at 2.34 to 2.44 Å", "Bader_charge_in_r²SCAN_e": 0.8, "against": "the line of Ga in the perfect crystal", "shift_eV": {"r²SCAN": 0.65, "HSE06": 0.67, "PBEsol": 0.62}, "agreement_between_methods": "The three methods agree on the sign. They span 0.05 eV, or 8% of their mean size.", "parts_in_r²SCAN_eV": {"initial_state": 0.66, "screening": -0.01}, "alignment_and_images_included_in_r²SCAN_eV": 0.4, "reference_sites_in_r²SCAN": [{"neighbours": "4 P at 2.36 Å", "Bader_charge_e": 0.8}]}], "structure_in_r²SCAN": {"shape": "One P lies on a 4-fold site of Ga, with 4 P at 2.24 Å.", "largest_force_eV_per_Å": 0.01, "triplet_above_the_closed_shell_at_this_structure_and_k_point_eV": 1.48, "nearest_and_most_shifted_atoms": {"columns": "atom, x, y and z (Å from the defect's middle), Bader charge (e), and initial-state shift (eV; Ga 2p and P 2p) from its own site in the perfect crystal, or for one of the defect's own atoms from its reference. The initial-state shifts of Ga are rough here, with the d shell frozen, which has moved them by up to 0.6 eV, or more than their size", "rows": ["P1 0.000 0.000 0.000 +0.03 +3.63", "P2 -1.295 1.295 -1.296 -0.50 +1.50", "P3 1.297 -1.297 -1.293 -0.50 +1.51", "P4 -1.293 -1.298 1.297 -0.50 +1.51", "P5 1.298 1.293 1.297 -0.50 +1.51", "Ga6 -0.057 2.731 2.732 +0.80 +0.71", "Ga7 2.733 0.057 -2.731 +0.80 +0.71", "Ga8 -2.731 0.057 2.732 +0.80 +0.71", "Ga9 -2.732 2.732 0.058 +0.80 +0.71", "Ga10 2.733 2.731 -0.058 +0.80 +0.71", "Ga11 -0.058 -2.733 -2.731 +0.80 +0.71", "Ga12 0.058 2.732 -2.732 +0.80 +0.71", "Ga13 -2.731 -2.733 -0.058 +0.80 +0.71", "Ga14 -2.733 -0.059 -2.732 +0.80 +0.71", "Ga15 2.734 -2.734 0.060 +0.80 +0.71", "Ga16 2.735 -0.061 2.734 +0.80 +0.71"]}, "primitive_cell_Å": ["2.7260 -2.7260 0.0000", "-2.7260 0.0000 -2.7260", "2.7260 2.7260 0.0000"], "supercell_matrix": [[-3, -6, -3], [-3, 0, 3], [-3, 0, -3]], "nearest_image_Å": 16.4}, "run_times": ["r²SCAN relaxation in VASP, with core levels and a triplet's single point (216 atoms): 1,310 s on 16 vCPUs (AMD EPYC).", "r²SCAN relaxation of the perfect cell in VASP, with core levels (216 atoms): 505 s on 16 vCPUs (AMD EPYC).", "r²SCAN single point in VASP, and its Bader charges in critic2, 2 runs (216 atoms): 823 to 931 s each on 16 vCPUs (AMD EPYC).", "r²SCAN single points without a core hole and with each, in VASP, from a semilocal warm-up, 4 runs (216 atoms): 868 to 1,070 s each on 16 vCPUs (AMD EPYC, Intel Xeon).", "HSE06 single point without a core hole, in VASP, from a semilocal warm-up, 4 runs (216 atoms): 1,858 to 2,539 s each on 16 vCPUs (AMD EPYC).", "HSE06 single point with a core hole, in VASP, from a semilocal warm-up, 4 runs (216 atoms): 1,848 to 2,630 s each on 16 vCPUs (AMD EPYC).", "PBEsol single points without a core hole and with each, in VASP, from a semilocal warm-up, 4 runs (216 atoms): 366 to 704 s each on 16 vCPUs (AMD EPYC).", "PBEsol single point without a core hole, in VASP, from a semilocal warm-up (216 atoms): 176 s on 16 vCPUs (Intel Xeon)."]}